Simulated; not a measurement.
{"material": "amorphous Ge₃₄Te₆₆", "nominal_atomic_percent": {"Ge": 34.0, "Te": 66.0}, "how_its_cells_were_made": "A learned potential (a NEP) cooled 6 melts of about 100 atoms (starting temperature 1200 K) at 0.7 K/ps, under 0.3 GPa, and another, PET-MAD, annealed them. VASP, in r²SCAN+rVV10 without spin, then relaxed each glass's atoms and volume at 0 K. The melts were cooled under a load, which was chosen to bring six trial glasses near their measured densities. So fast a quench leaves more disorder than a real glass has, and the composition may really crystallise or unmix.", "cells": 6, "density": {"method": "The volume that VASP's r²SCAN+rVV10 gave after the learned potential's quench.", "known_error": "It was about 4% under the measured density in 32 chalcogenide glasses and films.", "g_per_cm3": 5.46}, "thermal_conductivity": {"method": "Calculated by the harmonic theory of Allen and Feldman, in r²SCAN+rVV10 without spin, by our plane-wave PAW DFT code. That relaxed each cell's atoms again at its volume, to 0.003 eV/Å, and found its force constants by perturbation theory, at 300 eV and Γ. They were interpolated to 4×4×4 wavevectors, with the long-ranged forces of the Born charges. Those forces are left out in cells 1, 2, 3, 5 and 6, and the levels there are smeared by 0.05 eV. A mode's diffusivity sums its couplings to the others by the heat flux, and we gave that sum's delta function a Gaussian's standard deviation of 0.28 to 0.29 meV, which is four spacings of the lower half of the modes. The modes have Bose–Einstein statistics, and the structure is frozen at every temperature. Anharmonicity, the long free paths of sound waves, any electrons' heat and a film's interfaces are left out.", "known_error": "It usually reads low, and it failed its check on changes. For about 35 chalcogenide glasses and films at room temperature, it gave a median of about 0.75 of the measured value, and 0.6 to 1.15 for eight in ten. Most bulk selenides read about 0.7, as did Ge₂Sb₂Te₅, the best-measured film, while one laboratory's films and two Te-rich glasses mostly read high. It followed the changes among bulk Ge–Ga–Se glasses, but among like tellurides it did worse than assuming none. Other temperatures are unchecked, and many such glasses soften or crystallise below 600 K.", "numerical_tests": "In tests on about ten chalcogenide cells, another k-point moved the value at 300 K by up to 4%, and the recommended 500 eV by about 1% at most. Leaving out the Born charges' forces lowered it by 2 to 6%. VASP's force constants, with our own sum, gave 7% more in one cell. Twice the atoms moved GeSe₂'s by −1 ± 3%.", "cautions": ["Some of these results are doubtful; see the notes after them."], "at_300_k_w_per_m_k": 0.14, "its_standard_error_over_the_cells": 0.003, "by_cell_at_300_k_w_per_m_k": {"1": 0.141, "2": 0.144, "3": 0.145, "4": 0.134, "5": 0.144, "6": 0.13}, "thermal_diffusivity_at_300_k_mm2_per_s": 0.115, "by_temperature_w_per_m_k": {"100 K": 0.132, "150 K": 0.136, "200 K": 0.138, "250 K": 0.139, "300 K": 0.14, "400 K": 0.14, "500 K": 0.14, "600 K": 0.14}, "notes_on_the_results": {"cautions": ["In cells 3 and 6, some interpolated modes away from Γ are imaginary, and are left out.", "Cell 3: Its response to a field was very uneven, or off by over 10% by the program's estimate, so it was run again without the field."]}}, "minimum_thermal_conductivity": {"method": "Cahill and Pohl's formula, for comparison, with the speeds of sound from Voigt's averages of VASP's r²SCAN+rVV10 elastic constants. For those a learned potential proposed how the ions follow a strain.", "known_error": "It reads high. For about 35 chalcogenides, the value at 300 K was a median 1.3 times the measured one, and 1.1 to 2.1 for eight in ten. Such cells' Young's moduli average about 14% under the measured ones, so the speeds are probably a little low.", "longitudinal_and_transverse_speeds_km_per_s": [2.35, 1.27], "at_300_k_w_per_m_k": 0.26, "at_high_temperature_w_per_m_k": 0.26}, "thermodynamics": {"method": "Our harmonic sums over the same r²SCAN+rVV10 modes of our DFT code, at constant volume.", "known_error": "They weren't checked against measurements. They leave out anharmonicity, expansion, the glass transition and the configurational entropy.", "heat_capacity_j_per_g_k": {"100 K": 0.182, "150 K": 0.205, "200 K": 0.215, "250 K": 0.22, "300 K": 0.222, "400 K": 0.225, "500 K": 0.227, "600 K": 0.227}, "vibrational_entropy_at_300_k_j_per_k_and_mole_of_atoms": 47.3, "zero_point_energy_mev_per_atom": 20.0}, "vibrations": {"method": "Our sums over the same harmonic r²SCAN+rVV10 modes and Allen–Feldman diffusivities of our DFT code, with the cells pooled. A participation ratio is 1 where all atoms share a mode's energy equally.", "known_error": "They weren't checked against measurements. In four cells of various glasses, VASP's wavenumbers agreed within about 5 cm⁻¹ (root mean square). So small a cell describes the lowest band poorly, and overstates a localised mode's participation ratio.", "columns": ["per cent of the modes", "their mean diffusivity in mm²/s", "per cent of the conductivity at 300 K", "their mean participation ratio at Γ", "per cent of the infrared intensity at Γ, by the Born charges of cell 4"], "by_wavenumber_per_cm": {"0 to 20": [2.9, 0.498, 13.1, 0.35, 0.8], "20 to 40": [11.4, 0.272, 27.8, 0.46, 4.7], "40 to 60": [15.6, 0.189, 26.3, 0.48, 8.2], "60 to 80": [15.8, 0.132, 18.6, 0.47, 7.7], "80 to 100": [9.6, 0.079, 6.7, 0.32, 7.9], "100 to 120": [5.3, 0.035, 1.6, 0.17, 10.6], "120 to 140": [7.1, 0.029, 1.8, 0.17, 11.5], "140 to 160": [7.0, 0.025, 1.5, 0.13, 10.0], "160 to 180": [6.8, 0.016, 0.9, 0.11, 7.8], "180 to 200": [5.3, 0.011, 0.5, 0.07, 10.7], "200 to 220": [6.5, 0.013, 0.7, 0.08, 12.2], "220 to 240": [5.2, 0.011, 0.5, 0.07, 6.8], "240 to 260": [1.1, 0.003, 0.0, 0.04, 0.9], "260 to 280": [0.3, 0.0, 0.0, 0.02, 0.1]}}, "run_times": ["r²SCAN+rVV10 relaxation, perturbation theory and Allen–Feldman sums in our DFT code, 5 runs (100 atoms): 2,720 to 3,156 s each on 16 vCPUs (AMD EPYC).", "r²SCAN+rVV10 relaxation, perturbation theory with a field and Allen–Feldman sums in our DFT code, 2 runs (100 atoms): 2,736 to 3,519 s each on 16 vCPUs (AMD EPYC)."]}